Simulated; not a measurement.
{"formula": "Ti4ZnAlN2", "space_group": "P-6m2", "property": "optical response and colour of a metal", "method": {"name": "r²SCAN", "program": "dft", "known_error": "In our tests on 21 metals, its reflectance near 633 nm missed the measured one by 4 percentage points in the median, but by 19 to 28 in copper, TiN and AuAl₂, and in an earlier test by 38 in VN."}, "notes": ["The spectrum is that of independent particles, without local fields or spin–orbit coupling. The free electrons' damping isn't calculated, but taken as 0.1 eV. The transitions between bands are smeared by 0.1 eV, and their lifetimes, which would smooth peaks and dips, are left out.", "A reflectance is a flat surface's at normal incidence, and the colour is that of its mirror reflection in daylight. They and ε are means over polarisations. The film is free-standing and has that mean ε, and the sunlight is AM1.5G. The sphere is far smaller than the wavelength, and a value for a range is a mean over photon energy.", "The lowest plasmon is taken as the first energy at which ε₁ rises through zero with an ε₂ under 2, or under 5 if that zero is sharp. The strongest peak of energy loss can lie far higher. Over 8 eV ε₁ often grazes zero, so the plasmon can be many eV wide, and another zero could have counted. Its energy hasn't been tested against measurement."], "structure": {"cell": {"a": 2.987, "c": 13.471}, "sites": [["Ti", "2g", 0, 0, 0.3343], ["Ti", "2h", "1/3", "2/3", 0.1636], ["Zn", "1a", 0, 0, 0], ["Al", "1d", "1/3", "2/3", 0.5], ["N", "2i", "2/3", "1/3", 0.2472]], "relaxed_in": "r²SCAN", "starting_structure": "a calculated one from the Open Quantum Materials Database"}, "values": {"unscreened_plasma_energy_of_free_electrons_eV": 2.4, "least_unscreened_plasma_energy_over_polarisations_eV": 1.74, "polarisation_of_plasmon_and_onset": "across c", "lowest_plasmon_eV": 15.59, "interband_onset_eV": null, "reflectance_percent": {"450 nm": 51, "550 nm": 48, "633 nm": 49, "650 nm": 48}, "permittivity_at_633_nm": {"ε1": 3.6, "ε2": 17}, "interband_ε2": {"0.5 eV": 50, "0.75 eV": 44, "1 eV": 50, "1.25 eV": 34, "1.5 eV": 22, "2 eV": 17, "3 eV": 14, "5 eV": 11}, "colour_CIELAB": {"L*": 75, "a*": -1, "b*": -2, "C*": 2}, "sunlight_absorbed_by_an_opaque_piece_percent": 45, "daylight_through_a_10_nm_film_percent": 25, "width_of_hyperbolic_range_eV": 0.0, "absorption_of_a_small_sphere_in_water_um2_per_um3": {"400 to 700 nm": 15, "700 to 1350 nm": 5.4}, "mean_interband_ε2_from_800_to_2500_nm": 40}, "ground_state": {"method": "r²SCAN", "program": "dft", "energy_above_hull_meV_per_atom": 15, "magnetic_order": "none"}, "notes_on_the_results": {"notes": ["The free electrons' plasma energy is 2.40 eV (2.7 across c and 1.7 along c). The plasmon is given for light polarised across c, where the crystal conducts best. That polarisation's ε₁ first rises through zero at 0.36 eV, but with an ε₂ of 74 that is too damped to count as a plasmon. The lowest zero that is sharp, or has little loss, is the plasmon at 15.59 eV.", "Up to 8 eV, the mean ε₂ of the transitions between bands has a local peak of 14 at 5.2 eV. For light polarised across c, the ε₂ of the transitions between bands is already over 1 at 0.3 eV, the lowest energy that is looked at, so no onset is given. A clear window, in which it stays under 1 just above the plasmon, is looked for only where the plasmon lies under 5 eV.", "Between 0.5 and 5 eV, a small sphere of it in water absorbs with its most prominent peak at 4.32 eV, where its cross-section for each volume is 44 μm² per μm³ and ε is −0.47 + 8.8i for the polarisation that absorbs most. The sphere's plasmon needs ε₁ near −3.5 and a small ε₂.", "From 2.64 eV to 3.00 eV, ε₁ is negative for one polarisation and positive for another, and that is the widest of several such stretches. But to count as hyperbolic it has to be larger in size than ε₂ in both, and no such range is 0.05 eV wide. Within that stretch it comes nearest at 2.88 eV, where ε is −1.2 + 15i across c and 0.63 + 14i along c."]}, "run_times": {"this_property": ["r²SCAN single point with independent-particle optics (8 atoms, 900 k-points, 92 bands, k·p interpolation between the k-points): 58 s on 4 vCPUs (AMD EPYC)."]}}